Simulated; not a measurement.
{"formula": "TcCl4", "space_group": "Pbca", "property": "Bader charges", "method": {"name": "r²SCAN+rVV10, with Bader's analysis of the density", "program": "our DFT code", "known_error": "In our tests on over 100 crystals, our DFT code's and VASP's mean charges of an element differed by 0.01 e in the median, and by about 0.3 e at most, in perchlorates, where our DFT code's match a calculation with all the electrons."}, "notes": ["Sites are numbered by element in the order of the structure's list, and are given only where an element's atoms differ by 0.05 e or more.", "A Bader charge is not an oxidation state: in a salt it's usually smaller, and in an alloy it also counts how the atoms share the space.", "Our own script averages the atoms' charges, and gives any maximum of the density on a bond between two like atoms of a non-metal or metalloid to those atoms.", "The remaining notes are on the crystal's structure and ground state.", "Without a U, the gap in r²SCAN+rVV10 of a compound with moments on an open d shell can be several times too narrow.", "r²SCAN+rVV10 can choose the wrong magnetic order, or give one to a crystal that really has none."], "structure": {"cell": {"a": 6.022, "b": 11.542, "c": 13.978}, "sites": [["Tc", "8c", 0.0962, 0.1284, 0.1782], ["Cl", "8c", 0.0544, 0.7482, 0.4303], ["Cl", "8c", 0.0778, 0.7444, 0.1917], ["Cl", "8c", 0.2294, 0.5122, 0.3084], ["Cl", "8c", 0.2468, 0.0088, 0.0695]], "relaxed_in": "r²SCAN+rVV10", "starting_structure": "a measured one from the Crystallography Open Database"}, "values": {"mean_charges_e": {"Tc": 1.67, "Cl": -0.42}, "charges_of_unlike_sites_e": {"Cl1": -0.38, "Cl2": -0.46, "Cl3": -0.46, "Cl4": -0.38}, "mean_basin_volumes_Å3": {"Tc": 12.5, "Cl": 27.2}}, "ground_state": {"method": "r²SCAN+rVV10", "program": "our DFT code", "energy_above_hull_meV_per_atom": 0, "magnetic_order": "antiferromagnetic"}, "run_times": {"this_property": ["Our DFT code, r²SCAN+rVV10 single point with Bader charges (80 atoms, 3×3×3 k-mesh, spin-polarised): 13 min on 16 vCPUs (AMD EPYC)."]}}